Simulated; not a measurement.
{"formula": "Cs3LiIrO4", "space_group": "C2/c", "property": "magnetic ground state among collinear orders", "method": {"name": "r²SCAN", "program": "dft", "known_error": "On insulators without a U in our tests, it told rightly whether a magnet has a net moment or is an antiferromagnet in 124 of 135, missed measured ordered moments by 0.4 μB on average, and gave an order to 9 of 22 that really have none. Its competing phases and elements may have used any of our builds. Put on one zero, their energies agreed within 0.13 meV per atom in nine of ten, but about one magnetic run in fifty ended in another state."}, "notes": ["The moments are spins alone, and a site's is that within a sphere whose radius is about 0.4 of its atom's shortest bond. That holds only a third to three quarters of a 4d or 5d ion's spin.", "A label such as O1 counts that element's sites, in the structure's order.", "The values with spin–orbit coupling rest on a further run, with no atom moved and the spins started along c. All the others leave it out.", "With spin–orbit coupling a gap in r²SCAN is usually too narrow, so it needn't be nearer the real one than the gap without.", "The magnetic orders were compared without spin–orbit coupling, which is strong on Ir, and can change which is lowest."], "caution": "Some of these results are doubtful; see the notes after them.", "structure": {"cell": {"a": 11.192, "b": 10.685, "c": 6.44, "beta": 106.14}, "sites": [["Cs", "4e", 0, 0.094, 0.25], ["Cs", "8f", 0.1567, 0.4114, 0.4736], ["Li", "4e", 0, 0.7681, 0.25], ["Ir", "4c", 0.25, 0.25, 0], ["O", "8f", 0.0943, 0.3185, 0.0141], ["O", "8f", 0.1579, 0.1451, 0.7683]], "relaxed_in": "r²SCAN", "starting_structure": "a calculated one from the Open Quantum Materials Database"}, "values": {"magnetic_order": "antiferromagnetic", "kind_of_order_is_decided_in_this_method": true, "net_moment_μB_per_formula_unit": 0.0, "site_moments_μB": {"Ir": [1.18, -1.18], "O1": [0.27, -0.27], "O2": [0.28, -0.28]}, "with_spin_orbit": {"sizes_of_spin_moments_μB": {"Ir": 1.13, "O": 0.26}}, "without_it_on_the_same_k_points": {"sizes_of_spin_moments_μB": {"Ir": 1.18, "O": 0.27}}, "list_of_orders": [{"order": "the ground state's order (spins opposed in all of the Ir–Ir pairs at 5.63 Å, all at 6.24 Å and none at 6.44 Å)", "energy_meV_per_magnetic_atom": -4.2}, {"order": "spins opposed in all of the Ir–Ir pairs at 5.63 Å, half at 6.24 Å and all at 6.44 Å", "energy_meV_per_magnetic_atom": -3.7}, {"order": "spins opposed in all of the Ir–Ir pairs at 5.63 Å, none at 6.24 Å and none at 6.44 Å", "energy_meV_per_magnetic_atom": -3.6}, {"order": "spins opposed in half of the Ir–Ir pairs at 5.63 Å, half at 6.24 Å and none at 6.44 Å", "energy_meV_per_magnetic_atom": -2.2}, {"order": "parallel spins", "energy_meV_per_magnetic_atom": 0}]}, "ground_state": {"method": "r²SCAN", "program": "dft", "energy_above_hull_meV_per_atom": 0}, "notes_on_the_results": {"notes": ["By their coarse meshes of k-points, the list's energies can be several meV off.", "Spins are opposed in all of the Ir–Ir pairs at 5.63 Å and in all at 6.24 Å. The spins form alternating (110) layers, 3.8 Å apart.", "This is the lowest state found from nine collinear starts. The list's distances and energies, per Ir, are from rougher runs with fewer k-points, on the structure relaxed from parallel spins. With the full k-points, and relaxed only where that promised a gain, this state lies 4.1 meV per Ir below parallel spins. Relaxing this order promised next to no gain, so its structure is the one to which the parallel start relaxed. The list leaves out further states, from −2.1 up.", "Without a U, the gap in r²SCAN of a compound with moments on an open d shell can be several times too narrow."]}}